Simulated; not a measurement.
{"formula": "BaLaAu2Sn2", "space_group": "P-3m1", "property": "a calculation that gave no result", "of": {"calculation": "magnetocrystalline anisotropy", "settings": {"functional": "r2SCAN", "self-consistent": false}}, "method": {"name": "magnetocrystalline anisotropy, for the crystal as relaxed in r²SCAN", "program": "dft"}, "caution": "The crystal's structure or ground state is in some doubt; see the notes after the results.", "structure": {"cell": {"a": 4.801, "c": 8.738}, "sites": [["Ba", "1a", 0, 0, 0], ["La", "1b", 0, 0, 0.5], ["Au", "2d", "1/3", "2/3", 0.2902], ["Sn", "2d", "1/3", "2/3", 0.7242]], "relaxed_in": "r²SCAN", "starting_structure": "a calculated one from the Alexandria database"}, "ground_state": {"method": "r²SCAN", "program": "dft", "energy_above_hull_meV_per_atom": 15, "magnetic_order": "ferromagnetic", "kind_of_order_is_decided_in_this_method": false}, "notes_on_the_results": {"notes": ["The anisotropy is not settled, since the spins' response to spin–orbit coupling could not be solved.", "The remaining notes are on the crystal's structure and ground state.", "The magnetic order is undecided, since a rougher run with opposed spins, which are slight within the atomic spheres, ended near or below parallel spins and wasn't followed up. DFT often gives a metal weak moments that the real one lacks, so this one's may not be real."]}, "run_times": {"this_calculation": ["r²SCAN single point with force-theorem magnetic anisotropy, stopped by an error (6 atoms, 243 k-points, spin-polarised): 20 s on 16 vCPUs (AMD EPYC)."]}}